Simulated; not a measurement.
{"material": "amorphous SiO₂/largely crystalline HfO₂ with an oxide layer of 75% Be and 25% Ge", "family": "dipole layers between amorphous silica and largely crystalline hafnia", "design": {"dopant": "Be", "codopant": "Ge", "share": 25}, "added_cations_1e14_per_cm2": {"Be": 5.44, "Ge": 1.81}, "method": "Learned potentials made this structure. NEP89 quenched the two films, and PET-MAD relaxed them, and then, with every mass set to 25 u, melted the middle of the stack at 5000 K, held it at 3200 K for 4.5 ps, cooled it to 1400 K in 9 ps and then to 100 K, and relaxed it. r²SCAN at 500 eV (PAW, Γ point, dipole correction) then relaxed it for up to 12 steps, towards 0.12 eV/Å. Atoms tagged 0 stayed where the potentials put them, and those tagged 2 moved as one body. The undoped stacks' and crystalline oxides' values were calculated beforehand in the DFT code, with the same PAW files. A threshold shift is the vacuum step of a blank, which is the same stack with a layer of HfO₂, less this stack's.", "check_against_measurements": "This method missed its check: for six elements, differences between mean shifts were 0.32 V off, where 0.25 was allowed and predicting no change gives 0.44. That supports a large change's direction, and not its size. The other quantities are unchecked. No measured shift was compared for Be. No measured shift was compared for Ge.", "limits": "There is no silicon channel, gate metal or fixed charge, and the layer was put at the interface by hand. The potentials have no explicit long-range electrostatics. PET-MAD's energies favour large dipoles more than r²SCAN's do, so it probably exaggerates differences between layers. The slab's free faces can set its gap. The melt's height is fixed by an assumed volume for each oxide, which the added thickness mostly repeats.", "note": "This is one small glass. Its step scatters from glass to glass by 0.6 to 1.2 V, depending on the layer, so only the mean of many is a prediction. A state's shares are as the DFT code divides it among the atoms, and another division would give other shares.", "zero_of_the_shifts": "The blank only adds HfO₂ to HfO₂, which should shift nothing, yet its vacuum step lies 0.26 ± 0.05 V from that of the stack with no layer, for an unknown cause. So the zero of these shifts is unsure by about that much, and those from the blank were mostly more negative than the measured ones.", "threshold_shift_of_all_cells_V": {"mean": 0.095, "standard_error": 0.079, "cells": 124, "mean_from_the_stack_with_no_layer": 0.355}, "r2SCAN": {"vacuum_step_hafnia_less_silica_eV": -0.539, "slab_gap_eV": 3.899, "highest_filled_state_shares": {"Si": 0.0, "O": 0.95, "Hf": 0.05, "Be": 0.0, "Ge": 0.0}, "lowest_empty_state_shares": {"Si": 0.07, "O": 0.59, "Hf": 0.16, "Be": 0.03, "Ge": 0.15}, "threshold_shift_V": -1.863, "largest_force_left_eV_per_angstrom": 0.093, "dopants": {"Be": {"effective_coordination_number": 3.15, "oxygen_bond_angstrom": 1.565, "share_of_its_oxygens_on_Si": 0.22, "share_of_its_oxygens_on_Hf": 0.94}, "Ge": {"effective_coordination_number": 3.94, "oxygen_bond_angstrom": 1.746, "share_of_its_oxygens_on_Si": 0.62, "share_of_its_oxygens_on_Hf": 0.62}}, "Si_O_Si_bridges": 41, "oxygens_on_one_Si": 15, "O_O_bonds": 0}, "structure_from_the_learned_potentials": {"cell_angstrom": [10.5, 10.5, 28.0], "elements": "Si O O O O O Si Si Si O O Si O O O O Si O Si O O Si Si O O O Si O O Si O O Si Si O Si O Si O O Si Si Si O O O O O Si O O O O O O O O O Si O O O Si O Si O Si O O O Si O Hf Hf Hf O O O O O O O O O O O O Hf Hf Hf O O Hf Hf Hf O Hf Hf O Hf Hf O O O O O Hf O O O Hf Hf O Hf O O O Hf O Hf O O O O O O O O Hf O O O O O O Hf Hf Hf O Hf O O O O Be Be O O O O O Be O O Be O Ge O Ge Be O Be", "tags": "111000101110100101011000000101000111100011001001010100101011011010010101222211222112211111121122212121211122111121112212211112222212212122211122111111111111111111", "positions_angstrom": [[8.681, 9.286, 13.887], [9.393, 5.126, 9.837], [3.655, 2.172, 11.158], [1.648, 9.165, 5.735], [3.771, 7.743, 5.357], [7.476, 1.032, 5.998], [0.971, 3.728, 12.992], [8.667, 5.42, 8.411], [9.892, 4.652, 15.284], [8.773, 1.815, 11.726], [6.23, 2.21, 11.229], [5.131, 8.196, 6.144], [7.748, 0.081, 10.035], [7.151, 5.95, 8.291], [3.136, 3.356, 7.3], [5.979, 6.959, 11.752], [9.757, 3.975, 6.389], [1.782, 8.248, 12.778], [4.71, 3.02, 7.272], [1.419, 2.236, 12.518], [1.598, 4.393, 9.442], [0.182, 9.459, 6.351], [2.316, 7.725, 6.053], [6.136, 0.165, 8.02], [9.752, 8.157, 6.014], [8.655, 4.036, 7.577], [6.038, 0.501, 6.461], [3.093, 0.137, 12.958], [9.465, 2.635, 5.584], [0.46, 5.235, 10.293], [4.958, 1.707, 6.334], [1.26, 6.576, 5.634], [10.224, 6.617, 6.199], [2.939, 1.681, 12.524], [0.305, 6.008, 15.463], [4.958, 2.852, 10.438], [7.583, 8.084, 14.193], [5.891, 5.716, 7.302], [1.317, 1.88, 8.602], [0.708, 3.971, 7.106], [6.367, 9.953, 9.463], [7.518, 2.751, 12.053], [0.189, 0.71, 8.761], [9.818, 6.382, 7.77], [3.926, 1.251, 16.873], [0.458, 9.828, 7.927], [9.933, 0.17, 5.635], [5.081, 10.046, 10.483], [9.016, 1.282, 6.352], [0.447, 4.583, 11.774], [6.062, 6.858, 6.128], [10.345, 0.323, 10.302], [9.345, 1.273, 7.972], [4.539, 5.926, 8.194], [3.803, 7.66, 10.052], [2.402, 7.455, 7.664], [8.825, 9.692, 12.291], [9.585, 5.311, 5.461], [7.356, 1.46, 14.899], [4.923, 4.451, 10.792], [4.741, 8.423, 7.715], [4.422, 8.52, 12.353], [8.916, 0.299, 11.104], [5.104, 2.772, 8.817], [5.128, 8.342, 10.82], [5.697, 9.625, 5.638], [1.774, 3.389, 8.171], [0.923, 6.755, 10.479], [5.662, 4.224, 6.703], [7.613, 4.344, 11.724], [3.788, 7.325, 8.47], [6.447, 8.327, 9.741], [4.464, 4.679, 22.203], [7.965, 9.932, 22.221], [6.214, 2.015, 21.106], [7.964, 0.9, 20.829], [2.854, 7.274, 19.06], [9.358, 10.078, 18.345], [6.216, 8.638, 22.59], [4.466, 3.426, 20.618], [7.968, 8.681, 20.636], [9.9, 3.912, 16.732], [5.671, 5.148, 13.527], [6.212, 5.827, 22.636], [6.211, 0.581, 22.642], [3.564, 2.204, 13.99], [6.21, 6.399, 15.633], [5.304, 7.367, 13.874], [4.55, 3.002, 18.009], [6.603, 4.286, 15.226], [6.191, 9.749, 18.243], [4.464, 0.899, 20.821], [1.259, 7.898, 14.971], [5.422, 6.163, 17.564], [4.464, 9.934, 22.218], [0.964, 0.9, 20.822], [0.964, 4.681, 22.208], [10.092, 6.268, 17.634], [4.467, 8.679, 20.635], [4.042, 0.335, 15.068], [7.963, 4.679, 22.207], [4.6, 3.864, 15.788], [2.714, 0.584, 22.639], [1.086, 0.945, 17.647], [6.214, 2.383, 18.906], [5.855, 0.983, 14.823], [2.716, 7.269, 21.115], [9.711, 3.387, 22.582], [1.227, 5.169, 18.221], [5.018, 9.049, 14.956], [4.42, 8.927, 18.637], [0.722, 9.44, 18.483], [9.717, 8.64, 22.592], [7.929, 8.774, 18.46], [3.913, 4.977, 18.172], [9.675, 2.39, 18.935], [7.965, 6.155, 20.823], [9.714, 2.018, 21.11], [0.809, 8.073, 16.982], [9.716, 7.27, 21.116], [2.716, 5.828, 22.636], [6.174, 7.274, 18.979], [9.808, 7.632, 19.052], [8.68, 5.2, 18.536], [2.807, 2.334, 18.874], [2.716, 3.388, 22.574], [0.96, 3.427, 20.624], [9.716, 0.583, 22.643], [2.714, 2.017, 21.105], [7.964, 3.428, 20.621], [6.415, 4.394, 17.312], [9.714, 5.828, 22.636], [0.966, 6.152, 20.822], [2.601, 9.354, 15.471], [0.965, 8.678, 20.634], [8.036, 3.389, 18.39], [0.964, 9.934, 22.217], [6.215, 7.27, 21.115], [6.213, 3.386, 22.575], [0.902, 3.0, 18.063], [8.336, 7.503, 16.865], [10.283, 3.647, 14.085], [4.466, 6.152, 20.818], [2.714, 8.64, 22.588], [3.797, 8.255, 15.656], [3.041, 9.133, 12.651], [4.295, 7.733, 17.028], [3.459, 7.047, 14.651], [7.568, 2.518, 16.114], [8.356, 0.233, 14.63], [2.263, 4.469, 13.7], [1.415, 7.543, 11.562], [7.324, 2.694, 13.699], [8.385, 5.28, 15.058], [2.594, 5.842, 18.521], [1.993, 3.233, 16.292], [6.09, 5.226, 11.812], [2.794, 10.026, 18.624], [3.051, 3.616, 15.025], [7.729, 7.077, 15.501], [10.107, 8.764, 14.415], [2.645, 0.92, 17.902]]}, "structure_after_r2SCAN": {"cell_angstrom": [10.5, 10.5, 28.0], "elements": "Si O O O O O Si Si Si O O Si O O O O Si O Si O O Si Si O O O Si O O Si O O Si Si O Si O Si O O Si Si Si O O O O O Si O O O O O O O O O Si O O O Si O Si O Si O O O Si O Hf Hf Hf O O O O O O O O O O O O Hf Hf Hf O O Hf Hf Hf O Hf Hf O Hf Hf O O O O O Hf O O O Hf Hf O Hf O O O Hf O Hf O O O O O O O O Hf O O O O O O Hf Hf Hf O Hf O O O O Be Be O O O O O Be O O Be O Ge O Ge Be O Be", "tags": "111000101110100101011000000101000111100011001001010100101011011010010101222211222112211111121122212121211122111121112212211112222212212122211122111111111111111111", "positions_angstrom": [[8.728, 9.519, 13.881], [9.423, 5.148, 9.818], [3.633, 2.302, 11.107], [1.648, 9.165, 5.735], [3.771, 7.743, 5.357], [7.476, 1.032, 5.998], [1.017, 3.926, 12.961], [8.667, 5.42, 8.411], [9.94, 4.92, 15.223], [8.797, 2.012, 11.617], [6.219, 2.349, 11.26], [5.131, 8.196, 6.144], [7.724, 0.224, 10.033], [7.151, 5.95, 8.291], [3.136, 3.356, 7.3], [5.971, 7.09, 11.721], [9.757, 3.975, 6.389], [1.794, 8.4, 12.659], [4.71, 3.02, 7.272], [1.414, 2.417, 12.496], [1.61, 4.421, 9.422], [0.182, 9.459, 6.351], [2.316, 7.725, 6.053], [6.136, 0.165, 8.02], [9.752, 8.157, 6.014], [8.655, 4.036, 7.577], [6.038, 0.501, 6.461], [3.088, 0.304, 12.896], [9.465, 2.635, 5.584], [0.495, 5.33, 10.239], [4.958, 1.707, 6.334], [1.26, 6.576, 5.634], [10.224, 6.617, 6.199], [2.924, 1.843, 12.485], [0.357, 6.275, 15.364], [4.96, 2.956, 10.427], [7.636, 8.316, 14.147], [5.891, 5.716, 7.302], [1.317, 1.88, 8.602], [0.708, 3.971, 7.106], [6.377, 10.03, 9.477], [7.543, 2.932, 12.002], [0.189, 0.71, 8.761], [9.818, 6.382, 7.77], [3.985, 1.534, 16.796], [0.458, 9.828, 7.927], [9.933, 0.17, 5.635], [5.056, 10.123, 10.433], [9.016, 1.282, 6.352], [0.488, 4.782, 11.752], [6.062, 6.858, 6.128], [10.34, 0.372, 10.3], [9.345, 1.273, 7.972], [4.539, 5.926, 8.194], [3.819, 7.69, 10.039], [2.402, 7.455, 7.664], [8.789, 9.911, 12.289], [9.585, 5.311, 5.461], [7.42, 1.696, 14.867], [4.918, 4.564, 10.742], [4.741, 8.423, 7.715], [4.412, 8.66, 12.303], [8.906, 0.465, 11.081], [5.104, 2.772, 8.817], [5.127, 8.424, 10.792], [5.697, 9.625, 5.638], [1.774, 3.389, 8.171], [0.958, 6.859, 10.353], [5.662, 4.224, 6.703], [7.6, 4.516, 11.636], [3.788, 7.325, 8.47], [6.473, 8.414, 9.739], [4.537, 5.039, 22.111], [8.037, 10.291, 22.129], [6.287, 2.374, 21.014], [8.037, 1.259, 20.737], [2.919, 7.608, 18.958], [9.438, 10.392, 18.226], [6.289, 8.997, 22.498], [4.538, 3.786, 20.526], [8.041, 9.041, 20.544], [9.951, 4.203, 16.674], [5.67, 5.301, 13.486], [6.285, 6.186, 22.544], [6.284, 0.94, 22.55], [3.592, 2.401, 13.917], [6.263, 6.64, 15.552], [5.329, 7.574, 13.832], [4.618, 3.327, 17.931], [6.664, 4.518, 15.18], [6.267, 10.085, 18.146], [4.537, 1.258, 20.729], [1.322, 8.14, 14.916], [5.514, 6.49, 17.494], [4.537, 10.293, 22.126], [1.037, 1.26, 20.73], [1.037, 5.04, 22.116], [10.151, 6.577, 17.562], [4.539, 9.038, 20.542], [4.099, 0.581, 15.009], [8.036, 5.039, 22.114], [4.667, 4.083, 15.71], [2.787, 0.943, 22.547], [1.157, 1.264, 17.563], [6.275, 2.702, 18.828], [5.915, 1.235, 14.763], [2.789, 7.629, 21.023], [9.784, 3.747, 22.49], [1.3, 5.499, 18.124], [5.063, 9.284, 14.835], [4.495, 9.264, 18.546], [0.8, 9.753, 18.398], [9.79, 8.999, 22.5], [8.0, 9.109, 18.364], [3.98, 5.316, 18.053], [9.739, 2.714, 18.858], [8.038, 6.514, 20.731], [9.786, 2.377, 21.018], [0.868, 8.363, 16.895], [9.789, 7.63, 21.024], [2.789, 6.188, 22.544], [6.25, 7.62, 18.895], [9.885, 7.962, 18.958], [8.717, 5.535, 18.437], [2.88, 2.655, 18.785], [2.788, 3.747, 22.482], [1.032, 3.787, 20.532], [9.788, 0.942, 22.551], [2.787, 2.376, 21.012], [8.037, 3.787, 20.529], [6.463, 4.685, 17.247], [9.787, 6.187, 22.544], [1.039, 6.512, 20.73], [2.659, 9.616, 15.399], [1.038, 9.038, 20.542], [8.099, 3.711, 18.334], [1.037, 10.294, 22.125], [6.288, 7.63, 21.022], [6.286, 3.745, 22.483], [0.964, 3.302, 17.982], [8.379, 7.804, 16.778], [10.337, 3.883, 14.057], [4.538, 6.512, 20.726], [2.787, 9.0, 22.496], [3.846, 8.524, 15.581], [3.042, 9.299, 12.585], [4.396, 8.05, 16.946], [3.482, 7.286, 14.621], [7.624, 2.777, 16.064], [8.414, 0.458, 14.637], [2.338, 4.671, 13.603], [1.436, 7.66, 11.454], [7.417, 2.905, 13.647], [8.434, 5.534, 14.984], [2.667, 6.179, 18.408], [2.048, 3.534, 16.209], [6.066, 5.36, 11.775], [2.864, 10.353, 18.548], [3.123, 3.844, 14.944], [7.772, 7.333, 15.433], [10.177, 9.022, 14.348], [2.712, 1.245, 17.828]]}, "run_times": ["melt and quench of 2 cells with the learned potential PET-MAD, 64 runs (162 atoms): 2,275 to 5,627 s each on 4 vCPUs (AMD EPYC, Intel Xeon).", "r²SCAN relaxation, 128 runs (162 atoms): 109 to 960 s each on 16 vCPUs (AMD EPYC, Intel Xeon).", "HSE06 single point, 4 runs (162 atoms): 334 to 816 s each on 16 vCPUs (AMD EPYC, Intel Xeon)."]}